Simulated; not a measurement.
{"formula": "Li2CuBr4", "space_group": "C2/m", "property": "magnetic ordering temperature, exchange couplings and magnons", "method": {"name": "r²SCAN+U (U = 3 eV on Cu) fit to collinear orders' energies, with a classical Monte Carlo", "program": "The DFT code and UppASD 6.0.2", "known_error": "Our tests had too few crystals with such spins to give its error."}, "notes": ["The couplings are from the energies of collinear orders, with the relaxed crystal held. 18 runs were made, in cells of up to 28 atoms. The k-meshes have 16 to 36 points.", "Without a U, this fit gave KCuF₃ five times its measured temperature, so with spins on Cu its temperatures may be far too high.", "The Curie–Weiss temperature is much rougher than an ordering temperature, and can have the wrong sign where couplings compete.", "A coupling's neighbours are the number of such pairs that an atom of its first site has, on average.", "With the same couplings, quantum spins S would have mean-field and Curie–Weiss temperatures (S + 1)/S times as large as these classical ones.", "With a U the couplings and magnons may still be too strong. Classical spins order too low, which can hide that in the temperature.", "The remaining notes are on the crystal's structure and ground state.", "In our tests on five chlorides and bromides, the gap in r²SCAN with a U was up to 1.5 eV too narrow.", "r²SCAN+U can choose the wrong magnetic order, or give one to a crystal that really has none."], "caution": "Some of these results are doubtful; see the notes after them.", "values": {"neel_temperature_K": 14, "mean_field_temperature_K": 33, "curie_weiss_temperature_K": -33, "model_keeps_the_order": true, "magnon_bandwidth_meV": 17, "fastest_magnon_speed_km_per_s": 14, "mean_spins_with_what_they_induce_μB": {"Cu": 1.0}, "chief_couplings": [{"pair": "Cu–Cu", "distance_Å": 7.52, "neighbours": 4, "spins": "opposed", "J_meV": -2.15}]}, "structure": {"cell": {"a": 7.833, "b": 10.559, "c": 3.923, "beta": 93.71}, "sites": [["Li", "4e", 0.25, 0.25, 0], ["Cu", "2c", 0, 0, 0.5], ["Br", "4h", 0, 0.235, 0.5], ["Br", "4i", 0.2402, 0, 0.9328]], "relaxed_in": "r²SCAN+U (U = 3 eV on Cu)", "starting_structure": "a calculated one, made by putting other elements into a structure from the Materials Project or the Crystallography Open Database and relaxing it with the learned potential PET-OMat"}, "ground_state": {"method": "r²SCAN+U", "program": "dft", "energy_above_hull_meV_per_atom": 21, "magnetic_order": "antiferromagnetic"}, "notes_on_the_results": {"notes": ["They are fitted to E = −Σ J e·e over pairs of unit vectors, so a positive J favours parallel spins. There are 6 couplings, out to 7.8 Å, which take in those of longer bonds. Of the couplings, 5 are too small to tell from none, and taken as none. The fit misses the energies by 0.40 meV per spin, where those energies span 9.3 meV per spin. So large a misfit could hide weak couplings that matter, so the results are rough.", "All of one atom's couplings add up to: Cu +8.62 meV. In such a sum each counts as positive where it favours this order. In the model, parallel spins lie 8.6 meV per spin above this order, with the structure held.", "In the model this order is stable against every small turn, so no spiral, canting or other order lies lower.", "In one direction its order has next to no stiffness, since its layers or chains are hardly coupled or since couplings cancel, and a lone layer or chain of such spins never quite orders. So the Monte Carlo's figure is only an estimate: the temperature at which the order spreads across the finite sample that was simulated, or across one of its layers. Whether and where the real crystal orders would depend on its anisotropy and on quantum fluctuations, which are left out.", "The magnons are from linear spin-wave theory without anisotropy. The long waves' speed in the slowest direction couldn't be settled."]}, "run_times": {"this_property": ["r²SCAN+U single point, 8 runs (14 atoms, spin-polarised): from 16 s to 23 s (both of those: 30 k-points) on 4 vCPUs (Intel Xeon), summing to 2.5 min.", "r²SCAN+U single point, 10 runs (spin-polarised): from 9 s (14 atoms, 36 k-points) to 35 s (28 atoms, 24 k-points) on 16 vCPUs, summing to 2.8 min.", "UppASD, classical Heisenberg Monte Carlo temperature scan with the model's ground state and spin waves (2 spins and 4 couplings per cell, supercells of some thousands of spins): 28 s on 16 vCPUs (Intel Xeon).", "Together these used 62 vCPU-minutes."]}}